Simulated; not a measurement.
{"formula": "HfCo", "space_group": "Pm-3m", "property": "relaxed structure and ground state", "method": {"name": "r²SCAN", "program": "VASP 6.6.1", "in_general": "The crystal is relaxed with density functional theory in VASP, a plane-wave PAW code, using r²SCAN, a meta-GGA functional, with spin. DFT starts from a learned potential's guess (PET-MAD or PET-OMat) where that lies near the starting structure, and from the starting structure too where the guess goes far. A few collinear magnetic orders are tried wherever a moment survives, and the relaxation keeps the starting symmetry unless such an order lowers it. All this is at 0 K, for perfectly ordered crystals, without zero-point energy, spin–orbit coupling, a Hubbard U or long-range dispersion forces. VASP gives the energies, forces and stresses, and our own optimiser moves the atoms and the cell, with the stress corrected for the finite cutoff.", "caveats": ["In our tests r²SCAN made most magnetic metals' net moments too large, a few by over half. A weak moment can be several times too large, and even a large one may not be real.", "r²SCAN puts the magnetic metals Cr, Fe and Co too low in energy beside many of their compounds, so one that has been made can seem unstable, most of all where that element is among its competing phases. In our tests, the formation energies of CoSb, Co₂P, Zr₂Co, HfCo₂, FeGe, FeSi and Cr₃Si lay about 0.1 to 0.2 eV per atom above measured ones, but those of Pt's alloys with Cr or Fe (CrPt₃, FePt, FePt₃ and Fe₃Pt) lay about as far below.", "In tests, the formation energies of hafnium's oxides and nitrides differed by up to 0.07 eV per atom between programs that used the same functional."]}, "notes": ["r²SCAN puts the magnetic metals Cr, Fe and Co too low in energy beside many of their compounds, so one that has been made can seem unstable, most of all where that element is among its competing phases. In our tests, the formation energies of CoSb, Co₂P, Zr₂Co, HfCo₂, FeGe, FeSi and Cr₃Si lay about 0.1 to 0.2 eV per atom above measured ones, but those of Pt's alloys with Cr or Fe (CrPt₃, FePt, FePt₃ and Fe₃Pt) lay about as far below.", "In our tests r²SCAN made most magnetic metals' net moments too large, a few by over half. A weak moment can be several times too large, and even a large one may not be real."], "values": {"volume_Å3_per_atom": 15.84, "density_g_per_cm3": 12.44, "formation_energy_eV_per_atom": -0.428, "cohesive_energy_eV_per_atom": 5.99, "band_gap_eV": 0.0, "magnetic_order": "ferromagnetic", "net_spin_moment_μB_per_formula_unit": 0.96, "largest_atomic_spin_moment_μB": 1.43}, "structure": {"cell": {"a": 3.164}, "sites": [["Hf", "1a", 0, 0, 0], ["Co", "1b", 0.5, 0.5, 0.5]], "relaxed_in": "r²SCAN", "starting_structure": "a measured one from the Crystallography Open Database", "before_relaxation": {"space_group": "Pm-3m", "cell": {"a": 3.164}, "sites": [["Hf", "1a", 0, 0, 0], ["Co", "1b", 0.5, 0.5, 0.5]]}}, "measured": ["Measured at an unlisted temperature: a = 3.164 Å (Journal of the Less-Common Metals 64, 277, 1979; COD 1525530). The relaxed volume is the same."], "notes_on_the_results": {"notes": ["Relaxed HfCo: space group Pm-3m, 2 atoms in the primitive cell, 15.84 Å³ per atom, 12.44 g/cm³", "Neighbours: Hf has 8 Co at 2.74 Å and 6 Hf at 3.16 Å. Co has 8 Hf at 2.74 Å and 6 Co at 3.16 Å.", "Formation energy: −0.428 eV per atom, from hcp Hf (space group P6_3/mmc) and ferromagnetic fcc Co (space group Fm-3m, lower in r²SCAN than its usual form).", "Cohesive energy: 5.99 eV per atom, from free atoms. The elements' own are Hf 6.43, Co 4.70. These all leave out spin–orbit coupling, which usually lowers a free atom's energy more than a bound one's, and so would probably lower the crystal's cohesive energy.", "Magnetism: ferromagnetic, with a net moment of 0.96 μB per formula unit (μ₀M = 0.354 T). The moments within atomic spheres, whose radii are about 0.4 of each atom's shortest bond and so grow with it, are Hf −0.19, Co 1.43 μB.", "This is the lowest state found from seven collinear starts. On the structure relaxed from parallel spins, rougher runs with fewer k-points give the states these energies in meV per Co, by the share of Co–Co pairs that are opposed: parallel, 0; 1/6 at 3.17 Å, +46; 1/3 at 3.17 Å, +109; half at 3.17 Å, +145; all at 3.17 Å, +174. With each relaxed and with the full k-points, the best other state lies 32 meV per Co higher. The best other state turns over less often than the simplest orders do, as with two layers up and two down, or unevenly, as with one spin in four. The lowest of those simplest orders lies at +105 meV per Co with the full k-points. The list leaves out further states, from +146 up.", "Band gap (r²SCAN): none, so it is a metal. The density of states at the Fermi level, averaged over about 0.1 eV, is 0.38 per eV per atom. Its spin polarisation is 63%, in favour of the majority spin."]}, "run_times": {"this_calculation": ["VASP, r²SCAN single point, 10 runs (light settings): from 26 s (2 atoms, 1,372 k-points) to 13 min (8 atoms, 432 k-points, spin-polarised) on 4 vCPUs (Intel Xeon), summing to 35 min.", "VASP, r²SCAN single point (8 atoms, 392 k-points, spin-polarised): 11 min on 16 vCPUs (AMD EPYC).", "The learned potential PET-OMat, finite-difference Hessian to precondition DFT's relaxation, 6 runs: from 6 s (2 atoms) to 11 s (8 atoms) on 4 vCPUs (AMD EPYC), summing to 49 s.", "VASP, r²SCAN relaxation (2 atoms, 1,458 k-points, spin-polarised, 2 steps): 97 s on 4 vCPUs (Intel Xeon).", "VASP, r²SCAN relaxation, 5 runs (spin-polarised): from 1.9 min (4 atoms, 294 k-points, 2 steps) to 2.0 h (8 atoms, 392 k-points, 16 steps) on 16 vCPUs (AMD EPYC), summing to 3.3 h.", "VASP, r²SCAN single point with band energies (2 atoms, 3,456 k-points, bands at 140 k-points, spin-polarised): 2.1 min on 4 vCPUs (Intel Xeon).", "Together these used 58 vCPU-hours."]}}